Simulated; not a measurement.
{"formula": "Zr3Al", "space_group": "I4/mmm", "property": "orbital make-up of the electronic states", "method": {"name": "r²SCAN, with Löwdin's projections of the states", "program": "our DFT code", "known_error": "In our tests on 61 crystals, our DFT code and VASP agreed within 0.05 eV on a centre and 1 point on a share nine times in ten, but another choice of orbitals often changes a share by 10 to 60% of itself, and typically moves a centre by 0.1 eV, or by 0.3 for an early metal's d and 0.7 for a metal's p."}, "notes": ["Our DFT code projects the states on free atoms' orbitals, made orthogonal by Löwdin's method, and our own script averages over energy, so counts and shares are approximate.", "A shell's centre is the mean energy of the middle 80% of its filled states, over all its element's atoms, and its marks are the means around their 10% and 90% points. Its count includes its share of the bonds, so a formally empty shell has one too.", "Energies are from the Fermi level, and states are counted down to −17 eV. A shell may have gaps between its marks, so its centre is a mean and needn't be a level. Weight in a distant band can pull a mark far out, and the centre too.", "Densities of states are of both spins, and are converged to about 5%, except beside narrow peaks and in dips. Those at the Fermi level are averaged over about 0.1 eV, so beside a steep edge they take in its tail.", "The rest of the states lies in shells that aren't named, such as most elements' outer s, or in no orbital, as between the atoms. Most metals' empty p shells aren't projected on, so their neighbours' counts and shares take in part of that weight."], "structure": {"cell": {"a": 4.295, "c": 9.185}, "sites": [["Zr", "2a", 0, 0, 0], ["Zr", "4d", 0, 0.5, 0.25], ["Al", "2b", 0, 0, 0.5]], "relaxed_in": "r²SCAN", "starting_structure": "a calculated one from the Open Quantum Materials Database"}, "values": {"filled_shells": {"Zr 4d": {"electrons_per_atom": 3.1, "centre_eV": -1.56, "lower_mark_eV": -3.5, "upper_mark_eV": -0.4}, "Al 3p": {"electrons_per_atom": 2.4, "centre_eV": -2.33, "lower_mark_eV": -3.8, "upper_mark_eV": -0.8}}, "states_at_the_fermi_level_per_eV_per_atom": 0.94, "mean_states_per_eV_per_atom_in_ranges_from_the_fermi_level": {"−1.5 to 0 eV": 0.93, "−0.3 to 0 eV": 0.72, "0 to 0.3 eV": 0.94, "0 to 1.5 eV": 0.94}, "shares_at_the_fermi_level_percent": {"Zr 4d": 78, "Al 3p": 10, "the rest": 12}, "states_at_the_fermi_level_per_eV_per_atom_of_its_element": {"Zr 4d": 0.97, "Al 3p": 0.39}}, "ground_state": {"method": "r²SCAN", "program": "our DFT code", "energy_above_hull_meV_per_atom": 34, "magnetic_order": "none"}, "notes_on_the_results": {"notes": ["Within 1.5 eV of the Fermi level the density of states, per eV and atom and averaged over about 0.1 eV, is highest (1.45) at +0.70 eV. It stays above half of that from −0.13 to +1.03 eV. Within 1.5 eV of the Fermi level it is lowest (0.49) at +1.25 eV.", "The remaining notes are on the crystal's structure and ground state.", "The crystal lies 34 meV per atom above another structure of this formula, one from the Materials Project in space group Pm-3m."]}, "run_times": {"this_property": ["Our DFT code, r²SCAN single point with density of states (4 atoms, 9×9×9 k-mesh, 17×17×17 k-mesh for the density of states): 30 s on 4 vCPUs (Intel Xeon)."]}}